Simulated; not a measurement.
{"series": "Ions by the loss of I from AlBr₃₋ₙIₙ, in the gas", "what_changes": "the number of Br ligands that I replaces, n", "about": "These values are gathered from the members' own records, and the series may have further members that aren't given here. A pair of members is compared in the methods that have both. The methods disagree on it if two put it in opposite orders, each by more than any stated margin, and it's otherwise too close to tell if one is within that margin. Signs are counted likewise. A percentage is null where the mean size is within the margin. Agreement between methods doesn't show that they're right.", "quantities": [{"quantity": "the threshold at 0 K of dissociative attachment, with the electron on what is lost, in eV", "methods_and_checks": ["A threshold is the least energy that an electron has to bring for the parts at rest, with no barrier or resonance calculated, and a negative one means that the step gives out energy. Single points in PySCF, in a triple-zeta basis with diffuse functions (quadruple zeta for CCSD(T)), on ωB97X-D3(BJ) structures, with a shared spin–orbit shift and, unless the value is vertical, zero-point energy. A member may never have been made. Each ion has the lowest form that any start reached. Other isomers weren't searched for, and may lie lower. Thresholds of attachment aren't checked against measurements."], "members": [{"member": "e⁻ + AlBr2I → AlBr2 + I⁻", "ωB97M-V": 0.44, "PBE0-D3(BJ)": 0.37, "r²SCAN-D4": 0.3, "B2GP-PLYP-D3(BJ)": 0.46, "CCSD(T)": 0.43}, {"member": "e⁻ + AlBrI2 → AlBrI + I⁻", "ωB97M-V": 0.41, "PBE0-D3(BJ)": 0.34, "r²SCAN-D4": 0.27, "B2GP-PLYP-D3(BJ)": 0.43, "CCSD(T)": 0.4}, {"member": "e⁻ + AlI3 → AlI2 + I⁻", "ωB97M-V": 0.38, "PBE0-D3(BJ)": 0.31, "r²SCAN-D4": 0.24, "B2GP-PLYP-D3(BJ)": 0.4, "CCSD(T)": 0.37}], "agreement": {"margin": 0.05, "all methods": {"on_each_member's_sign": {"agree": 3, "disagree": 0}, "on_each_pair's_order": {"agree": 1, "disagree": 0, "too_close_to_tell": 2}}, "PBE0-D3(BJ) against ωB97M-V": {"on_each_member's_sign": {"agree": 3, "disagree": 0}, "on_each_pair's_order": {"agree": 1, "disagree": 0, "too_close_to_tell": 2}, "mean_difference": -0.07, "mean_absolute_difference_as_percent_of_the_mean_size": 17.1, "mean_absolute_difference_in_changes_between_members_as_percent_of_their_mean_size": null}, "r²SCAN-D4 against ωB97M-V": {"on_each_member's_sign": {"agree": 3, "disagree": 0}, "on_each_pair's_order": {"agree": 1, "disagree": 0, "too_close_to_tell": 2}, "mean_difference": -0.14, "mean_absolute_difference_as_percent_of_the_mean_size": 34.1, "mean_absolute_difference_in_changes_between_members_as_percent_of_their_mean_size": null}, "B2GP-PLYP-D3(BJ) against ωB97M-V": {"on_each_member's_sign": {"agree": 3, "disagree": 0}, "on_each_pair's_order": {"agree": 1, "disagree": 0, "too_close_to_tell": 2}, "mean_difference": 0.02, "mean_absolute_difference_as_percent_of_the_mean_size": 4.9, "mean_absolute_difference_in_changes_between_members_as_percent_of_their_mean_size": null}, "CCSD(T) against ωB97M-V": {"on_each_member's_sign": {"agree": 3, "disagree": 0}, "on_each_pair's_order": {"agree": 1, "disagree": 0, "too_close_to_tell": 2}, "mean_difference": -0.01, "mean_absolute_difference_as_percent_of_the_mean_size": 2.4, "mean_absolute_difference_in_changes_between_members_as_percent_of_their_mean_size": null}}}, {"quantity": "the threshold at 0 K of dissociative ionisation, in eV", "methods_and_checks": ["A threshold is the least energy that an electron has to bring for the parts at rest, with no barrier or resonance calculated, and a negative one means that the step gives out energy. Single points in PySCF, in a triple-zeta basis with diffuse functions (quadruple zeta for CCSD(T)), on ωB97X-D3(BJ) structures, with a shared spin–orbit shift and, unless the value is vertical, zero-point energy. A member may never have been made. Each ion has the lowest form that any start reached. Other isomers weren't searched for, and may lie lower. The check that follows covers only the members that are marked as within it. On 16 measured thresholds of dissociative ionisation (of halomethanes, three hydrides and three carbonyls), ωB97M-V is off by a mean of 0.25 eV (2.1%), which passes the limit of 3% that was set beforehand, as do its trends."], "members": [{"member": "e⁻ + AlBr2I → AlBr2⁺ + I + 2 e⁻", "ωB97M-V": 10.85, "PBE0-D3(BJ)": 10.99, "r²SCAN-D4": 10.99, "B2GP-PLYP-D3(BJ)": 10.91, "CCSD(T)": 10.92}, {"member": "e⁻ + AlBrI2 → AlBrI⁺ + I + 2 e⁻", "ωB97M-V": 10.64, "PBE0-D3(BJ)": 10.76, "r²SCAN-D4": 10.75, "B2GP-PLYP-D3(BJ)": 10.66, "CCSD(T)": 10.67}, {"member": "e⁻ + AlI3 → AlI2⁺ + I + 2 e⁻", "ωB97M-V": 10.45, "PBE0-D3(BJ)": 10.56, "r²SCAN-D4": 10.54, "B2GP-PLYP-D3(BJ)": 10.44, "CCSD(T)": 10.46}], "agreement": {"margin": 0.05, "all methods": {"on_each_member's_sign": {"agree": 3, "disagree": 0}, "on_each_pair's_order": {"agree": 3, "disagree": 0}}, "PBE0-D3(BJ) against ωB97M-V": {"on_each_member's_sign": {"agree": 3, "disagree": 0}, "on_each_pair's_order": {"agree": 3, "disagree": 0}, "mean_difference": 0.123, "mean_absolute_difference_as_percent_of_the_mean_size": 1.2, "mean_absolute_difference_in_changes_between_members_as_percent_of_their_mean_size": 7.5}, "r²SCAN-D4 against ωB97M-V": {"on_each_member's_sign": {"agree": 3, "disagree": 0}, "on_each_pair's_order": {"agree": 3, "disagree": 0}, "mean_difference": 0.113, "mean_absolute_difference_as_percent_of_the_mean_size": 1.1, "mean_absolute_difference_in_changes_between_members_as_percent_of_their_mean_size": 12.5}, "B2GP-PLYP-D3(BJ) against ωB97M-V": {"on_each_member's_sign": {"agree": 3, "disagree": 0}, "on_each_pair's_order": {"agree": 3, "disagree": 0}, "mean_difference": 0.0233, "mean_absolute_difference_as_percent_of_the_mean_size": 0.3, "mean_absolute_difference_in_changes_between_members_as_percent_of_their_mean_size": 17.5}, "CCSD(T) against ωB97M-V": {"on_each_member's_sign": {"agree": 3, "disagree": 0}, "on_each_pair's_order": {"agree": 3, "disagree": 0}, "mean_difference": 0.0367, "mean_absolute_difference_as_percent_of_the_mean_size": 0.3, "mean_absolute_difference_in_changes_between_members_as_percent_of_their_mean_size": 15.0}}}, {"quantity": "the threshold at 0 K of dissociative attachment, with the electron on what remains, in eV", "methods_and_checks": ["A threshold is the least energy that an electron has to bring for the parts at rest, with no barrier or resonance calculated, and a negative one means that the step gives out energy. Single points in PySCF, in a triple-zeta basis with diffuse functions (quadruple zeta for CCSD(T)), on ωB97X-D3(BJ) structures, with a shared spin–orbit shift and, unless the value is vertical, zero-point energy. A member may never have been made. Each ion has the lowest form that any start reached. Other isomers weren't searched for, and may lie lower. Thresholds of attachment aren't checked against measurements."], "members": [{"member": "e⁻ + AlBr2I → AlBr2⁻ + I", "ωB97M-V": 0.78, "PBE0-D3(BJ)": 0.96, "r²SCAN-D4": 1.07, "B2GP-PLYP-D3(BJ)": 0.98, "CCSD(T)": 0.87}, {"member": "e⁻ + AlBrI2 → AlBrI⁻ + I", "ωB97M-V": 0.66, "PBE0-D3(BJ)": 0.84, "r²SCAN-D4": 0.94, "B2GP-PLYP-D3(BJ)": 0.87, "CCSD(T)": 0.76}, {"member": "e⁻ + AlI3 → AlI2⁻ + I", "ωB97M-V": 0.54, "PBE0-D3(BJ)": 0.74, "r²SCAN-D4": 0.84, "B2GP-PLYP-D3(BJ)": 0.77, "CCSD(T)": 0.65}], "agreement": {"margin": 0.05, "all methods": {"on_each_member's_sign": {"agree": 3, "disagree": 0}, "on_each_pair's_order": {"agree": 3, "disagree": 0}}, "PBE0-D3(BJ) against ωB97M-V": {"on_each_member's_sign": {"agree": 3, "disagree": 0}, "on_each_pair's_order": {"agree": 3, "disagree": 0}, "mean_difference": 0.187, "mean_absolute_difference_as_percent_of_the_mean_size": 28.3, "mean_absolute_difference_in_changes_between_members_as_percent_of_their_mean_size": 8.3}, "r²SCAN-D4 against ωB97M-V": {"on_each_member's_sign": {"agree": 3, "disagree": 0}, "on_each_pair's_order": {"agree": 3, "disagree": 0}, "mean_difference": 0.29, "mean_absolute_difference_as_percent_of_the_mean_size": 43.9, "mean_absolute_difference_in_changes_between_members_as_percent_of_their_mean_size": 8.3}, "B2GP-PLYP-D3(BJ) against ωB97M-V": {"on_each_member's_sign": {"agree": 3, "disagree": 0}, "on_each_pair's_order": {"agree": 3, "disagree": 0}, "mean_difference": 0.213, "mean_absolute_difference_as_percent_of_the_mean_size": 32.3, "mean_absolute_difference_in_changes_between_members_as_percent_of_their_mean_size": 12.5}, "CCSD(T) against ωB97M-V": {"on_each_member's_sign": {"agree": 3, "disagree": 0}, "on_each_pair's_order": {"agree": 3, "disagree": 0}, "mean_difference": 0.1, "mean_absolute_difference_as_percent_of_the_mean_size": 15.2, "mean_absolute_difference_in_changes_between_members_as_percent_of_their_mean_size": 8.3}}}]}